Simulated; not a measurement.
{"material": "amorphous SiO₂/largely crystalline HfO₂ with an oxide layer of Nd", "family": "dipole layers between amorphous silica and largely crystalline hafnia", "design": {"dopant": "Nd", "codopant": null, "share": 50}, "added_cations_1e14_per_cm2": {"Nd": 7.26}, "method": "Learned potentials made this structure. NEP89 quenched the two films, and PET-MAD relaxed them, and then, with every mass set to 25 u, melted the middle of the stack at 5000 K, held it at 3200 K for 4.5 ps, cooled it to 1400 K in 9 ps and then to 100 K, and relaxed it. r²SCAN in our DFT code at 500 eV (PAW, Γ point, dipole correction) then relaxed it for up to 12 steps, towards 0.12 eV/Å. Atoms tagged 0 stayed where the potentials put them, and those tagged 2 moved as one body. The undoped stacks' and crystalline oxides' values were calculated beforehand in our DFT code, with the same PAW files. A threshold shift is the vacuum step of a blank, which is the same stack with a layer of HfO₂, less this stack's. The learned potential is poor for open 4f shells, so it melted La in place of Nd, and only the DFT relaxation tells the two apart. There Nd is trivalent, with its 4f electrons held in the core, so their levels are left out of the gap.", "check_against_measurements": "This method missed its check: for six elements, differences between mean shifts were 0.32 V off, where 0.25 was allowed and predicting no change gives 0.44. That supports a large change's direction, and not its size. The other quantities are unchecked. No measured shift was compared for Nd.", "limits": "There is no silicon channel, gate metal or fixed charge, and the layer was put at the interface by hand. The potentials have no explicit long-range electrostatics. PET-MAD's energies favour large dipoles more than r²SCAN's do, so it probably exaggerates differences between layers. The slab's free faces can set its gap. The melt's height is fixed by an assumed volume for each oxide, which the added thickness mostly repeats.", "note": "This is one small glass. Its step scatters from glass to glass by 0.6 to 1.2 V, depending on the layer, so only the mean of many is a prediction. A state's shares are as our DFT code divides it among the atoms, and another division would give other shares.", "caution": "Some of these results are doubtful; see the notes after them.", "zero_of_the_shifts": "The blank only adds HfO₂ to HfO₂, which should shift nothing, yet its vacuum step lies 0.26 ± 0.05 V from that of the stack with no layer, for an unknown cause. So the zero of these shifts is unsure by about that much, and those from the blank were mostly more negative than the measured ones.", "threshold_shift_of_all_cells_V": {"mean": -0.508, "standard_error": 0.069, "cells": 127, "mean_from_the_stack_with_no_layer": -0.242}, "r2SCAN": {"vacuum_step_hafnia_less_silica_eV": 0.13, "slab_gap_eV": 3.716, "highest_filled_state_shares": {"Si": 0.0, "O": 0.95, "Hf": 0.04, "Nd": 0.0}, "lowest_empty_state_shares": {"Si": 0.05, "O": 0.52, "Hf": 0.04, "Nd": 0.4}, "threshold_shift_V": -2.272, "largest_force_left_eV_per_angstrom": 0.083, "dopants": {"Nd": {"effective_coordination_number": 4.97, "oxygen_bond_angstrom": 2.37, "share_of_its_oxygens_on_Si": 0.55, "share_of_its_oxygens_on_Hf": 0.48}}, "Si_O_Si_bridges": 41, "oxygens_on_one_Si": 14, "O_O_bonds": 0}, "structure_from_the_learned_potentials": {"cell_angstrom": [10.5, 10.5, 30.0], "elements": "Si Si O O O Si O Si Si O O Si O O Si O O O O O O Si O O Si Si Si Si O O O Si O O O O Si O Si O O O O O Si O O O Si O O Si O Si O O Si O O O Si O Si O O O O O Si O Si O Hf O Hf O O O O O O O O O Hf Hf Hf Hf O O O O O O O Hf Hf Hf O O O O O Hf Hf O O O O Hf O Hf O O O Hf O Hf Hf O Hf O O Hf O O O O Hf Hf Hf O Hf O O O O O Hf O Hf O O O O Nd O Nd O O O Nd O Nd O O Nd O O O Nd O Nd Nd", "tags": "11010011101110000100101101000010011000100000001101111100010111110011101111111111112121212122211211222122222122221212212212121221212111212111122211111111111111111111", "positions_angstrom": [[8.226, 6.342, 12.554], [5.646, 7.491, 9.746], [6.332, 1.3, 5.472], [8.926, 9.59, 14.428], [5.314, 8.679, 8.679], [4.929, 1.329, 6.325], [4.767, 1.396, 12.558], [7.686, 3.713, 10.777], [3.691, 9.6, 15.896], [9.841, 3.925, 7.199], [6.232, 3.079, 11.191], [9.627, 9.751, 12.99], [1.889, 2.755, 11.613], [1.359, 10.039, 5.718], [8.41, 9.022, 7.666], [3.289, 8.158, 5.898], [5.456, 6.79, 6.695], [7.729, 5.001, 11.759], [3.045, 9.826, 7.911], [9.927, 9.384, 7.237], [4.357, 6.618, 10.311], [8.284, 3.799, 7.66], [5.461, 3.598, 13.806], [0.43, 8.834, 12.974], [10.483, 0.13, 6.363], [10.369, 4.538, 13.091], [7.74, 1.018, 6.246], [6.879, 6.454, 7.389], [4.402, 2.863, 6.405], [0.426, 1.409, 7.233], [8.834, 7.254, 11.304], [3.821, 6.833, 6.678], [3.861, 0.31, 5.635], [9.571, 3.194, 13.6], [7.341, 1.722, 13.208], [8.003, 7.577, 7.061], [0.567, 2.962, 7.625], [3.082, 6.84, 8.156], [1.193, 3.739, 10.575], [7.867, 2.301, 7.232], [8.279, 9.181, 9.258], [9.19, 0.723, 5.492], [6.716, 6.516, 9.008], [3.444, 5.372, 6.051], [4.472, 10.071, 8.684], [1.948, 3.514, 7.05], [4.789, 9.277, 12.593], [4.402, 0.041, 10.219], [2.856, 9.693, 6.281], [9.5, 5.843, 13.491], [8.746, 2.545, 11.19], [3.337, 5.734, 9.322], [6.475, 8.191, 10.926], [8.871, 2.032, 12.694], [8.104, 3.951, 9.252], [0.556, 2.949, 9.243], [3.469, 4.04, 7.001], [4.014, 0.737, 15.781], [7.447, 10.14, 7.028], [8.414, 9.675, 11.866], [5.926, 2.533, 12.712], [2.59, 10.465, 12.104], [2.009, 5.498, 15.051], [1.233, 4.487, 13.968], [3.98, 4.497, 8.506], [5.157, 0.792, 7.859], [2.105, 5.106, 10.144], [9.992, 0.855, 12.774], [4.172, 0.062, 11.82], [7.414, 4.981, 6.964], [8.052, 8.561, 10.747], [7.209, 7.054, 13.567], [7.66, 6.413, 20.44], [7.581, 7.744, 18.919], [7.718, 1.146, 20.425], [4.462, 5.27, 18.582], [9.465, 0.052, 20.624], [9.416, 7.813, 20.809], [7.728, 10.281, 18.817], [0.373, 2.432, 18.749], [5.919, 5.303, 20.639], [9.399, 2.559, 20.864], [2.428, 9.529, 24.52], [5.946, 7.818, 20.9], [2.426, 2.845, 22.994], [5.418, 1.454, 17.016], [5.926, 8.094, 23.0], [9.386, 9.034, 19.116], [4.176, 6.691, 22.514], [5.927, 2.62, 20.797], [9.428, 9.525, 24.525], [7.676, 9.213, 22.707], [2.426, 1.469, 24.467], [7.664, 2.456, 18.831], [5.045, 8.724, 15.838], [4.178, 0.18, 24.092], [2.307, 8.975, 19.095], [9.338, 3.804, 19.212], [2.427, 6.719, 24.47], [0.677, 9.212, 22.704], [0.68, 6.692, 22.513], [0.553, 10.246, 18.682], [0.676, 3.962, 22.702], [5.927, 2.846, 22.994], [7.678, 0.178, 24.093], [2.424, 4.278, 24.521], [7.675, 6.693, 22.514], [2.425, 5.368, 20.327], [4.176, 1.442, 22.51], [7.677, 5.429, 24.093], [0.679, 1.441, 22.509], [9.427, 2.845, 22.994], [0.702, 7.724, 18.885], [5.928, 4.274, 24.524], [4.887, 0.126, 18.459], [4.176, 5.429, 24.095], [7.678, 1.441, 22.51], [6.019, 9.103, 19.29], [0.678, 5.428, 24.092], [9.427, 6.716, 24.467], [0.698, 1.181, 20.309], [4.177, 3.963, 22.706], [2.381, 7.829, 20.862], [9.427, 8.095, 22.998], [2.666, 9.273, 17.105], [4.18, 9.215, 22.703], [9.427, 1.465, 24.463], [0.926, 6.504, 15.705], [2.428, 8.095, 22.997], [4.246, 1.284, 20.357], [0.678, 0.18, 24.09], [2.563, 0.062, 20.274], [4.182, 6.471, 20.338], [0.535, 0.957, 15.411], [5.926, 9.523, 24.528], [5.813, 3.472, 16.86], [9.428, 4.276, 24.522], [2.445, 2.505, 20.759], [5.962, 3.943, 19.088], [9.392, 5.261, 20.702], [0.655, 6.388, 20.409], [5.928, 1.463, 24.462], [7.678, 3.963, 22.704], [5.924, 6.714, 24.469], [4.374, 2.532, 18.731], [1.899, 1.601, 13.653], [2.829, 4.508, 16.06], [0.551, 9.149, 15.791], [2.71, 9.337, 14.611], [0.07, 4.557, 11.489], [4.204, 8.052, 19.026], [2.659, 8.097, 12.745], [9.36, 8.46, 17.098], [9.144, 1.602, 16.698], [3.179, 6.282, 14.231], [9.26, 3.785, 16.96], [2.398, 3.924, 18.516], [0.294, 5.193, 18.63], [5.95, 0.027, 20.744], [7.702, 5.09, 18.754], [6.602, 9.365, 14.28], [6.978, 0.752, 16.087], [5.071, 5.073, 15.488], [9.42, 6.093, 16.897]]}, "structure_after_r2SCAN": {"cell_angstrom": [10.5, 10.5, 30.0], "elements": "Si Si O O O Si O Si Si O O Si O O Si O O O O O O Si O O Si Si Si Si O O O Si O O O O Si O Si O O O O O Si O O O Si O O Si O Si O O Si O O O Si O Si O O O O O Si O Si O Hf O Hf O O O O O O O O O Hf Hf Hf Hf O O O O O O O Hf Hf Hf O O O O O Hf Hf O O O O Hf O Hf O O O Hf O Hf Hf O Hf O O Hf O O O O Hf Hf Hf O Hf O O O O O Hf O Hf O O O O Nd O Nd O O O Nd O Nd O O Nd O O O Nd O Nd Nd", "tags": "11010011101110000100101101000010011000100000001101111100010111110011101111111111112121212122211211222122222122221212212212121221212111212111122211111111111111111111", "positions_angstrom": [[8.228, 6.282, 12.508], [5.644, 7.489, 9.748], [6.332, 1.3, 5.472], [8.977, 9.705, 14.384], [5.314, 8.679, 8.679], [4.929, 1.329, 6.325], [4.717, 1.363, 12.53], [7.651, 3.666, 10.75], [3.679, 9.478, 15.59], [9.841, 3.925, 7.199], [6.201, 3.02, 11.115], [9.667, 9.732, 12.937], [1.921, 2.76, 11.594], [1.359, 10.039, 5.718], [8.41, 9.022, 7.666], [3.289, 8.158, 5.898], [5.456, 6.79, 6.695], [7.7, 4.947, 11.735], [3.045, 9.826, 7.911], [9.927, 9.384, 7.237], [4.348, 6.62, 10.302], [8.284, 3.799, 7.66], [5.494, 3.585, 13.706], [0.399, 8.737, 12.861], [10.483, 0.13, 6.363], [10.323, 4.424, 13.041], [7.74, 1.018, 6.246], [6.879, 6.454, 7.389], [4.402, 2.863, 6.405], [0.426, 1.409, 7.233], [8.837, 7.178, 11.238], [3.821, 6.833, 6.678], [3.861, 0.31, 5.635], [9.499, 3.096, 13.519], [7.322, 1.622, 13.069], [8.003, 7.577, 7.061], [0.567, 2.962, 7.625], [3.082, 6.84, 8.156], [1.198, 3.72, 10.574], [7.867, 2.301, 7.232], [8.279, 9.181, 9.258], [9.19, 0.723, 5.492], [6.716, 6.516, 9.008], [3.444, 5.372, 6.051], [4.472, 10.071, 8.684], [1.948, 3.514, 7.05], [4.746, 9.229, 12.497], [4.424, 0.083, 10.186], [2.856, 9.693, 6.281], [9.462, 5.733, 13.482], [8.729, 2.495, 11.088], [3.328, 5.728, 9.326], [6.481, 8.171, 10.922], [8.858, 1.939, 12.57], [8.104, 3.951, 9.252], [0.556, 2.949, 9.243], [3.469, 4.04, 7.001], [3.936, 0.628, 15.425], [7.447, 10.14, 7.028], [8.386, 9.595, 11.881], [5.905, 2.484, 12.647], [2.553, 10.42, 11.975], [2.067, 5.431, 14.815], [1.191, 4.358, 13.894], [3.98, 4.497, 8.506], [5.157, 0.792, 7.859], [2.085, 5.114, 10.128], [10.032, 0.809, 12.594], [4.138, 0.034, 11.77], [7.414, 4.981, 6.964], [8.06, 8.508, 10.733], [7.234, 7.039, 13.496], [7.652, 6.12, 20.014], [7.537, 7.472, 18.52], [7.708, 0.854, 19.992], [4.503, 5.032, 18.12], [9.462, -0.25, 20.188], [9.401, 7.5, 20.38], [7.707, 10.002, 18.392], [0.392, 2.16, 18.313], [5.904, 5.004, 20.242], [9.387, 2.258, 20.41], [2.419, 9.206, 24.085], [5.919, 7.516, 20.465], [2.417, 2.522, 22.56], [5.382, 1.271, 16.663], [5.917, 7.771, 22.565], [9.337, 8.729, 18.702], [4.167, 6.368, 22.079], [5.93, 2.304, 20.362], [9.419, 9.202, 24.09], [7.667, 8.89, 22.272], [2.417, 1.146, 24.032], [7.659, 2.166, 18.388], [5.037, 8.627, 15.524], [4.169, -0.143, 23.657], [2.291, 8.676, 18.736], [9.34, 3.532, 18.75], [2.418, 6.397, 24.035], [0.668, 8.89, 22.269], [0.67, 6.369, 22.078], [0.503, 9.945, 18.187], [0.667, 3.64, 22.267], [5.918, 2.523, 22.56], [7.669, -0.144, 23.658], [2.415, 3.955, 24.086], [7.666, 6.37, 22.079], [2.438, 5.08, 19.903], [4.166, 1.119, 22.076], [7.668, 5.106, 23.658], [0.67, 1.118, 22.074], [9.418, 2.522, 22.559], [0.693, 7.439, 18.468], [5.919, 3.951, 24.089], [4.878, -0.102, 18.064], [4.167, 5.106, 23.66], [7.669, 1.118, 22.075], [5.991, 8.828, 18.872], [0.668, 5.106, 23.657], [9.418, 6.393, 24.032], [0.668, 0.898, 19.864], [4.168, 3.64, 22.271], [2.385, 7.514, 20.447], [9.418, 7.772, 22.564], [2.699, 9.127, 16.816], [4.171, 8.892, 22.268], [9.418, 1.142, 24.028], [1.035, 6.504, 15.434], [2.419, 7.773, 22.562], [4.23, 0.994, 19.936], [0.669, -0.143, 23.656], [2.523, -0.22, 19.861], [4.194, 6.184, 19.904], [0.58, 0.849, 15.223], [5.917, 9.2, 24.094], [5.852, 3.245, 16.544], [9.418, 3.953, 24.087], [2.424, 2.219, 20.317], [5.978, 3.667, 18.693], [9.399, 4.959, 20.263], [0.648, 6.086, 19.981], [5.919, 1.14, 24.027], [7.668, 3.64, 22.27], [5.915, 6.392, 24.034], [4.335, 2.292, 18.337], [1.961, 1.483, 13.578], [2.833, 4.439, 15.859], [0.577, 9.065, 15.702], [2.611, 9.225, 14.392], [0.029, 4.509, 11.444], [4.185, 7.777, 18.596], [2.625, 8.034, 12.583], [9.302, 8.119, 16.72], [9.057, 1.404, 16.254], [3.216, 6.166, 13.942], [9.23, 3.56, 16.561], [2.38, 3.624, 18.194], [0.333, 4.908, 18.204], [5.933, -0.278, 20.334], [7.692, 4.823, 18.352], [6.656, 9.292, 14.07], [6.905, 0.549, 15.705], [5.037, 5.001, 15.439], [9.582, 5.85, 16.465]]}, "notes_on_the_results": {"known_limit": "Where our DFT code holds a lanthanide's 4f shell in the core, it uses pslibrary's PAW files with an added f projector. That projector was set by agreement with VASP, so a repeat in VASP isn't wholly independent. "}, "run_times": ["melt and quench of 2 cells with the learned potential PET-MAD, 64 runs (164 atoms): 2,869 to 5,592 s each on 4 vCPUs (AMD EPYC, Intel Xeon).", "r²SCAN relaxation in our DFT code, 127 runs (164 atoms): 146 to 1,504 s each on 16 vCPUs (AMD EPYC, Intel Xeon).", "HSE06 single point in our DFT code, 4 runs (164 atoms): 504 to 680 s each on 16 vCPUs (AMD EPYC, Intel Xeon)."]}